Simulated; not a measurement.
{"subject": "Diffusion of one Mg adatom at a B step (with a triangular microfacet) of Re(0001)", "series": ["Adatoms at a B step (with a triangular microfacet) of Re(0001), in which the adatom changes", "Mg adatoms at a B step (with a triangular microfacet) of metals' close-packed faces, in which the substrate's metal changes"], "substrate": "The cell has Re₁₀₈ and one adatom, in 8.25 × 19.58 Å at 90°, and is 25.1 Å high. It was cut from the hcp crystal (a = 2.752 Å in r²SCAN+rVV10, and r²SCAN+rVV10's c/a of 1.618), with close-packed rows along x, and its lowest 54 atoms are held. The slab is the vicinal (1 0 -1 8) face, whose straight steps have no kinks and lie only four or five rows apart. The clean slab was relaxed in each semilocal method, also from one random shake, which found nothing lower by over 0.02 eV. No other reconstruction was tried, whatever the real face does.", "method": {"r²SCAN+rVV10": "Plane-wave PAW in the DFT code, with a cutoff of 450 eV (the middle of a smooth one), 4 × 2 k-points shifted off Γ, Gaussian smearing of 0.15 eV extrapolated to zero, and a dipole correction. Sites and saddles were run without spin, unless a test of each found a lower magnetic state. Each site and saddle is converged to 0.03 eV/Å on DFT's own forces, and each saddle's DFT curvature along its path is negative or nearly zero, unless a doubt says otherwise. Forces had an SCF tolerance of 1e-6 eV an atom, which is looser than the default. Each energy had the default, and the program's search for lower electronic states.", "PBEsol": "Converged in the same way at its own lattice constant (-0.0%), with a cutoff of 420 eV. Its points began at r²SCAN+rVV10's, and it had no search of its own for other sites or paths.", "RPBE": "Converged in the same way at its own lattice constant (+1.2%), with a cutoff of 420 eV. Its points began at r²SCAN+rVV10's, and it had no search of its own for other sites or paths.", "search": "The learned potential PET-MAD-S v1.6.0, corrected to this case's 35 r²SCAN+rVV10 points, proposed the structures. From 17 unlike places it found 4 sites and traced 4 paths between sites, and 2 exchanges with one surface atom, of which DFT followed the lowest if it came within about 0.6 eV of the hops. Every energy here is DFT's, but which sites a saddle joins, and the stability of each point in other directions, rest on that corrected potential. An exchange that DFT didn't follow can still end far below the adatom's lowest site.", "left_out": "The energies have no zero-point or thermal part, and no spin–orbit coupling. The cell is neutral, and the surface has no defects but those named."}, "known_errors": ["Against 5 measured barriers along steps, r²SCAN+rVV10's median error is 35% (0.27 eV), and against 10 measured Ehrlich–Schwoebel barriers it is 0.15 eV (120% of their mean size), with 0.68 eV the worst. PBEsol's are 39% and 136%, and RPBE's 30% and 98%. Always guessing the median measured value would err by 18% and 0.05 eV (44%), so both miss our marks. It was noticed afterwards that one measured descent probably counts from a trap at the step's brink. Counted so, r²SCAN+rVV10's median error falls to 0.10 eV (85%), which still misses. Real steps have kinks, at which descent can be easier. On flat faces, mostly of metals, r²SCAN+rVV10's barriers have a median error of 26% against 87 measurements, which misses our mark of 20%.", "Against 26 measured adsorption energies of metal atoms, nearly all on metals, r²SCAN+rVV10's median error is 26% (0.53 eV; always guessing the measured median gives 15%), and it binds too strongly in 21. That misses our mark of 10%.", "A harder search from other starts, begun on another potential, was made for 7 random cases of this sort (1 slower one had not ended, and may do worse). It changed none of 27 barriers by over 0.03 eV, and 1 more had a value in only one of the searches. Rearranged structures are only met by chance, and it met one over 0.1 eV below the usual search's lowest in none of those cases.", "In 4 random cases at steps, one more layer with a finer k-mesh and more vacuum changed barriers by a mean of 0.02 eV (4% of their mean size) and at most 0.05 eV, and adsorption energies by a mean of 0.01 eV (1% or less of their mean size) and at most 0.01 eV. It changed one case's Ehrlich–Schwoebel barriers by more, from +0.09 to -0.06 eV by a hop, and from -0.07 to -0.16 by exchange. Wider terraces weren't tried. "], "meanings": "An adsorption energy is from the clean slab and the free atom, and is negative where the atom binds. The terrace's hop runs along the step, between the first and second rows behind the edge's own. A barrier for descending counts from the lowest site at the brink, or from the terrace's if the brink has none. An Ehrlich–Schwoebel barrier is the descent's saddle less that of the terrace's hop. In an exchange the adatom takes the place of an atom of the edge, and pushes it out to the step's foot. Exchange on the terrace and along the foot isn't covered, though on some (100) faces it is the terrace's easier move.", "energies_eV": {"barrier for hopping on the terrace": {"r²SCAN+rVV10": 0.125, "PBEsol": 0.108, "RPBE": 0.11}, "barrier for hopping along the step's foot": {"r²SCAN+rVV10": 0.267, "PBEsol": 0.277, "RPBE": 0.263}, "barrier for descending by a hop": {"r²SCAN+rVV10": 0.431, "PBEsol": 0.419, "RPBE": 0.362}, "energy at the step's foot, from the terrace": {"RPBE": -0.3}, "adsorption energy at the step's foot": {"r²SCAN+rVV10": -2.745, "PBEsol": -2.671, "RPBE": -2.038}}, "agreement_between_methods": ["The barrier for hopping along the step's foot spans 0.014 eV among these 3 methods, or 5% of their mean size.", "The adsorption energy at the step's foot spans 0.707 eV among these 3 methods, or 28% of their mean size.", "They agree on the sign of each energy that more than one of them gives."], "rates_per_second": {"about": "At 25, 100, 250 and 400 °C, for crossing one copy of that saddle from the site that its barrier counts from, by transition-state theory with no tunnelling or recrossing. Every method takes r²SCAN+rVV10's prefactors, which treat the adatom alone, on a held slab, as a quantum harmonic oscillator. The prefactors haven't been checked against measurements, and an error of 0.1 eV in a barrier changes a rate 49-fold at 25 °C and 5.6-fold at 400 °C.", "hopping on the terrace": {"prefactor": "2.8e12, 2.8e12, 2.8e12, 2.8e12 (from vibrations of 2.9, 3.4 and 8.2 THz at the site, and 3.6 and 8.1 THz across the saddle)", "note": "The barrier is under 3 kT from 250 °C in r²SCAN+rVV10, PBEsol and RPBE. The motion is then no longer by separate hops, and the rate is only a scale.", "r²SCAN+rVV10": "2.2e10, 5.8e10, 1.8e11, 3.2e11", "PBEsol": "4.2e10, 9.8e10, 2.6e11, 4.3e11", "RPBE": "3.9e10, 9.2e10, 2.4e11, 4.2e11", "fastest_over_slowest": "1.9, 1.7, 1.5, 1.3"}, "hopping along the step's foot": {"prefactor": "2.8e12, 2.8e12, 2.8e12, 2.8e12 (from vibrations of 3.2, 5.3 and 7.2 THz at the site, and 6.4 and 7.0 THz across the saddle)", "r²SCAN+rVV10": "8.5e7, 6.9e8, 7.4e9, 2.8e10", "PBEsol": "5.8e7, 5.0e8, 6.0e9, 2.3e10", "RPBE": "1.0e8, 7.8e8, 8.1e9, 3.0e10", "fastest_over_slowest": "1.7, 1.5, 1.4, 1.3"}, "descending by a hop": {"prefactor": "2.7e12, 2.7e12, 2.7e12, 2.7e12 (from vibrations of 2.2, 3.3 and 7.6 THz at the site, and 3.1 and 6.8 THz across the saddle)", "r²SCAN+rVV10": "1.4e5, 4.0e6, 1.9e8, 1.6e9", "PBEsol": "2.2e5, 5.9e6, 2.4e8, 1.9e9", "RPBE": "2.0e6, 3.5e7, 8.7e8, 5.2e9", "fastest_over_slowest": "15, 8.5, 4.6, 3.3"}}, "sites_and_saddles_in_r²SCAN+rVV10": {"terrace site": {"nearest_neighbours_A": "2 Re at 2.74, 1 Re at 2.80", "distance_beyond_the_edge's_row_A": -3.02, "height_over_the_edge's_row_A": 2.31, "most_displaced_atom_of_the_slab": "Re, by 0.06 Å", "adatom's_Bader_charge_e": 1.18, "adatom's_Hirshfeld_moment_muB": 0.0, "change_in_the_work_function_eV": -0.56, "atoms_around_the_adatom_A": "Mg 0.00 0.00 0.00; Re 1.42 1.23 -1.99; Re -1.42 1.23 -1.99; Re 0.00 -1.11 -2.57; Re 0.00 3.43 -1.57; Re 2.74 -1.07 -2.57; Re -2.74 -1.07 -2.57"}, "saddle on the terrace": {"energy_over_the_terrace_site_eV": 0.125, "nearest_neighbours_A": "1 Re at 2.69, 1 Re at 2.71, 1 Re at 3.05", "distance_beyond_the_edge's_row_A": -3.62, "height_over_the_edge's_row_A": 2.33, "most_displaced_atom_of_the_slab": "Re, by 0.06 Å", "adatom's_Bader_charge_e": 1.16, "adatom's_Hirshfeld_moment_muB": 0.0, "change_in_the_work_function_eV": -0.57, "adatom's_rough_share_of_the_motion_along_the_path": 0.98, "atoms_around_the_adatom_A": "Mg 0.00 0.00 0.00; Re 0.44 1.85 -1.89; Re -0.99 -0.51 -2.47; Re 1.78 -0.48 -2.43; Re -2.32 1.79 -1.87; Re 0.40 -2.79 -2.97; Re 3.16 1.81 -1.90"}, "site at the brink": {"energy_over_the_terrace_site_eV": 0.188, "nearest_neighbours_A": "1 Re at 2.71, 1 Re at 2.83, 1 Re at 2.85", "distance_beyond_the_edge's_row_A": -0.85, "height_over_the_edge's_row_A": 2.31, "most_displaced_atom_of_the_slab": "Re, by 0.06 Å", "adatom's_Bader_charge_e": 1.08, "adatom's_Hirshfeld_moment_muB": 0.0, "change_in_the_work_function_eV": -0.53, "atoms_around_the_adatom_A": "Mg 0.00 0.00 0.00; Re -0.02 -0.96 -2.54; Re 1.40 1.37 -2.05; Re -1.44 1.36 -2.05; Re 2.71 -0.89 -2.50; Re -2.76 -0.89 -2.50"}, "saddle of the descent by a hop": {"energy_over_the_terrace_site_eV": 0.62, "nearest_neighbours_A": "2 Re at 2.78", "distance_beyond_the_edge's_row_A": 1.19, "height_over_the_edge's_row_A": 2.11, "most_displaced_atom_of_the_slab": "Re, by 0.03 Å", "adatom's_Bader_charge_e": 0.91, "adatom's_Hirshfeld_moment_muB": 0.0, "change_in_the_work_function_eV": -0.51, "adatom's_rough_share_of_the_motion_along_the_path": 1.0, "atoms_around_the_adatom_A": "Mg 0.00 0.00 0.00; Re 1.40 -0.68 -2.30; Re -1.40 -0.68 -2.30; Re 0.00 -2.92 -2.78; Re 0.00 0.73 -4.01; Re 4.13 -0.68 -2.29"}, "site at the step's foot": {"nearest_neighbours_A": "1 Re at 2.84, 1 Re at 2.88, 1 Re at 2.89, 1 Re at 2.92, 1 Re at 2.93", "distance_beyond_the_edge's_row_A": 2.58, "height_over_the_edge's_row_A": 0.24, "most_displaced_atom_of_the_slab": "Re, by 0.11 Å", "adatom's_Bader_charge_e": 1.34, "adatom's_Hirshfeld_moment_muB": 0.0, "change_in_the_work_function_eV": -0.25, "atoms_around_the_adatom_A": "Mg 0.00 0.00 0.00; Re 0.00 -1.06 -2.64; Re 1.39 1.29 -2.18; Re -1.39 1.29 -2.18; Re -1.39 -2.44 -0.81; Re 1.40 -2.44 -0.81; Re 2.74 -1.07 -2.50; Re -2.74 -1.07 -2.50; Re 0.00 3.57 -1.65"}, "saddle along the step's foot": {"energy_over_the_terrace_site_eV": -0.066, "nearest_neighbours_A": "1 Re at 2.66, 1 Re at 2.70, 2 Re at 3.09", "distance_beyond_the_edge's_row_A": 2.59, "height_over_the_edge's_row_A": 0.31, "most_displaced_atom_of_the_slab": "Re, by 0.12 Å", "adatom's_Bader_charge_e": 1.33, "adatom's_Hirshfeld_moment_muB": 0.0, "change_in_the_work_function_eV": -0.28, "adatom's_rough_share_of_the_motion_along_the_path": 0.95, "atoms_around_the_adatom_A": "Mg 0.00 0.00 0.00; Re 0.00 1.35 -2.29; Re 0.00 -2.56 -0.85; Re 1.37 -1.05 -2.56; Re -1.37 -1.05 -2.56; Re 2.74 -2.45 -0.87; Re -2.74 -2.45 -0.87; Re 2.74 1.29 -2.26; Re -2.74 1.29 -2.26"}}, "clean_surface": {"work_function_eV": {"r²SCAN+rVV10": 4.77, "PBEsol": 4.76, "RPBE": 4.51}}, "free_atom": {"moment_muB": {"r²SCAN+rVV10": 0.0, "PBEsol": 0.0, "RPBE": 0.0}}, "run_times": ["r²SCAN+rVV10 relaxation of a bulk metal in the DFT code (2 atoms): 15 s on 8 vCPUs (AMD EPYC).", "r²SCAN+rVV10 relaxation of a clean slab (108 atoms): 2,513 s on 16 vCPUs (AMD EPYC 9755).", "search for sites and paths on the learned potential PET-MAD-S v1.6.0 (109 atoms): 190 s on 8 vCPUs (Intel Xeon).", "r²SCAN+rVV10 single points that steer the search in the DFT code, 3 runs (109 atoms): 16 to 34 s each on one H100.", "search for sites and paths on the learned potential PET-MAD-S v1.6.0, corrected to the DFT points so far, 3 runs (109 atoms): 243 to 413 s each on 8 vCPUs (AMD EPYC, Intel Xeon).", "r²SCAN+rVV10 points that settle a minimum, and its search for lower states, in the DFT code, 4 runs (109 atoms): 64 to 90 s each on one H100.", "r²SCAN+rVV10 points that settle a saddle, and its search for lower states, in the DFT code, 3 runs (109 atoms): 66 to 94 s each on one H100.", "r²SCAN+rVV10 single point of a clean slab, with the search for lower states, in the DFT code (108 atoms): 2,092 s on 16 vCPUs (AMD EPYC 9755).", "r²SCAN+rVV10 states of a free atom in the DFT code (1 atoms): 36 s on 8 vCPUs (AMD EPYC).", "r²SCAN+rVV10 single points for the adatom's vibrations in the DFT code, 6 runs (109 atoms): 29 to 44 s each on one H100.", "PBEsol relaxation of a bulk metal in the DFT code (2 atoms): 9 s on 8 vCPUs (AMD EPYC).", "PBEsol relaxation of a clean slab, 2 runs (108 atoms): 116 to 790 s each on 16 vCPUs (AMD EPYC, AMD EPYC 9755).", "PBEsol single point of a clean slab, with the search for lower states, in the DFT code (108 atoms): 512 s on 16 vCPUs (AMD EPYC).", "PBEsol states of a free atom in the DFT code (1 atoms): 6 s on 8 vCPUs (AMD EPYC).", "PBEsol points that settle a minimum, and its search for lower states, in the DFT code, 3 runs (109 atoms): 33 to 40 s each on one H100.", "PBEsol points that settle a saddle, and its search for lower states, in the DFT code, 3 runs (109 atoms): 40 to 50 s each on one H100.", "RPBE relaxation of a bulk metal in the DFT code (2 atoms): 8 s on 8 vCPUs (AMD EPYC).", "RPBE relaxation of a clean slab, 2 runs (108 atoms): 121 to 845 s each on 16 vCPUs (AMD EPYC, AMD EPYC 9755).", "RPBE single point of a clean slab, with the search for lower states, in the DFT code (108 atoms): 647 s on 16 vCPUs (AMD EPYC).", "RPBE states of a free atom in the DFT code (1 atoms): 7 s on 8 vCPUs (AMD EPYC).", "RPBE points that settle a minimum, and its search for lower states, in the DFT code, 3 runs (109 atoms): 36 to 61 s each on one H100.", "RPBE points that settle a saddle, and its search for lower states, in the DFT code, 3 runs (109 atoms): 47 to 90 s each on one H100."]}